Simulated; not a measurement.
{"formula": "CsNpSe2F", "space_group": "P2_1/m", "property": "Mössbauer parameters", "of": {"nucleus": "237Np"}, "method": {"name": "r²SCAN+rVV10", "program": "dft", "known_error": "In our tests its isomer shifts missed 6 measured ones by 6 mm/s on average, of a range of 92."}, "notes": ["The parameters are for atoms at rest. They are calculated with harder PAW data than usual. Velocities are for the γ ray of 59.54 keV. The coupling is eQVzz, for the ground level's tabulated quadrupole moment Q of +3886 mb (Stone, IAEA, INDC(NDS)-0833, 2021).", "The isomer shift is against NpAl₂, from the density at the nucleus by a straight line that is fitted to the measured shifts of 6 sites. So few sites, of which only one is in a metal, make the known error itself unsure. The one of Np(VI) was missed by 16 mm/s when it was left out of the fit. We haven't compared this nucleus's calculated couplings with measured ones.", "Spin–orbit coupling is left out, which can move the gradients at and beside Np. In our tests it moved some heavy elements' by next to nothing, and Bi's in Bi₂Se₃ by over half.", "The gradients are those of the magnetic state, whose order, uneven filling of the orbitals or slight distortion can give a site a gradient or an asymmetry that the structure's symmetry forbids.", "The remaining notes are on the crystal's structure and ground state.", "A partly filled 5f shell has several states in r²SCAN, and a calculation can end in one that is up to 0.1 eV per atom above the lowest, with another gap and another ranking of the magnetic orders.", "The ground state's moments on neptunium are the spins alone, without the orbital moments that spin–orbit coupling brings. The real moments on neptunium, and their order, may be quite different, or they may vanish.", "r²SCAN puts the filled 5f levels of neptunium too high and the empty ones too low, so the real gap may be much wider than r²SCAN's.", "With spin–orbit coupling a gap in r²SCAN+rVV10 is usually too narrow, so it needn't be nearer the real one than the gap without.", "r²SCAN+rVV10 can choose the wrong magnetic order, or give one to a crystal that really has none."], "caution": "The crystal's structure or ground state is in some doubt; see the notes after the results.", "structure": {"cell": {"a": 8.088, "b": 4.225, "c": 9.607, "beta": 105.44}, "sites": [["Cs", "2e", 0.2018, 0.25, 0.3199], ["Np", "2e", 0.3182, 0.25, 0.8355], ["Se", "2e", 0.673, 0.25, 0.3538], ["Se", "2e", 0.6846, 0.25, 0.9615], ["F", "2e", 0.0475, 0.25, 0.7769]], "relaxed_in": "r²SCAN+rVV10", "starting_structure": "a calculated one from the Alexandria database"}, "values": {"sites": {"Np": {"isomer_shift_mm_per_s": -3, "quadrupole_coupling_mm_per_s": null}}}, "ground_state": {"method": "r²SCAN+rVV10", "program": "dft", "energy_above_hull_meV_per_atom": 12, "magnetic_order": "antiferromagnetic", "kind_of_order_is_decided_in_this_method": false}, "notes_on_the_results": {"notes": ["At Np the calculation gives a quadrupole coupling eQVzz of +38.67 mm/s, from Vzz = +19.8 at 84° to its shortest bond (to F) and η = 0.95, with Vzz in 10²¹ V/m².", "No quadrupole coupling is given as a value, since the f shell may be partly filled, and this calculation can't be relied on for which of its orbitals are filled.", "No hyperfine field is given, since at Np it usually comes mostly from the 5f electrons' orbital moment, which needs spin–orbit coupling.", "The remaining notes are on the crystal's structure and ground state.", "The magnetic order is undecided, since the lowest states are too close to rank with confidence."]}, "run_times": {"this_property": ["r²SCAN+rVV10 single point with electric field gradients (10 atoms, 144 k-points, spin-polarised, 800 eV cutoff): 18 min on 16 vCPUs (Intel Xeon)."]}}